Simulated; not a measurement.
{"formula": "BiCuOSe", "space_group": "P4/nmm", "property": "relaxed structure and ground state", "method": {"name": "MS2", "program": "VASP 6.6.1", "in_general": "The crystal is relaxed with density functional theory in VASP, a plane-wave PAW code, using MS2, a meta-GGA functional, with spin. DFT starts from a learned potential's guess (PET-MAD or PET-OMat) where that lies near the starting structure, and from the starting structure too where the guess goes far. A few collinear magnetic orders are tried wherever a moment survives, and the relaxation keeps the starting symmetry unless such an order lowers it. All this is at 0 K, for perfectly ordered crystals, without zero-point energy, spin–orbit coupling, a Hubbard U or long-range dispersion forces. VASP gives the energies, forces and stresses, and our own optimiser moves the atoms and the cell, with the stress corrected for the finite cutoff. In our tests, runs on one structure settled in states up to 0.17 eV per atom apart, and volumes were up to 8% too small.", "caveats": ["Spin–orbit coupling, which is left out, may narrow or close this gap. In our tests on 266 insulators with bismuth, pooled over methods from PBE and r²SCAN to hybrids and G₀W₀, it took 0.45 eV off the gap in the median, and up to 1.7."]}, "values": {"volume_Å3_per_atom": 16.93, "density_g_per_cm3": 9.01, "formation_energy_eV_per_atom": -0.645, "band_gap_eV": 0.43, "least_direct_gap_eV": 0.54, "magnetic_order": "none"}, "structure": {"origin_choice": 2, "cell": {"a": 3.896, "c": 8.923}, "sites": [["Bi", "2c", 0.25, 0.25, 0.3584], ["Cu", "2a", 0.75, 0.25, 0], ["O", "2b", 0.75, 0.25, 0.5], ["Se", "2c", 0.25, 0.25, 0.8269]], "relaxed_in": "MS2", "starting_structure": "a calculated one from the Materials Project", "before_relaxation": {"space_group": "P4/nmm", "origin_choice": 2, "cell": {"a": 3.95, "c": 9.068}, "sites": [["Bi", "2c", 0.25, 0.25, 0.3602], ["Cu", "2a", 0.75, 0.25, 0], ["O", "2b", 0.75, 0.25, 0.5], ["Se", "2c", 0.25, 0.25, 0.8272]]}}, "notes_on_the_results": {"notes": ["Relaxed BiCuOSe: space group P4/nmm, 8 atoms in the primitive cell, 16.93 Å³ per atom, 9.01 g/cm³", "Neighbours: Bi has 4 O at 2.32 Å and 4 Se at 3.21 Å. Cu has 4 Se at 2.49 Å and 4 Cu at 2.75 Å [CuSe₄ tetrahedron, angles 103 to 113°]. O has 4 Bi at 2.32 Å. Se has 4 Cu at 2.49 Å and 4 Bi at 3.21 Å. The shortest Bi–Bi distance is 3.74 Å and Bi–Cu 3.74 Å.", "Formation energy: −0.645 eV per atom, from rhombohedral Bi (space group R-3m), fcc Cu (space group Fm-3m), O₂ molecules and trigonal Se (space group P3_121).", "Magnetism: no moments survive from a start with parallel spins.", "Band gap (MS2): 0.43 eV, indirect, from a point near k = (0.19, 0.17, 0) to Γ. The least direct gap is 0.54 eV, at Z. Spin–orbit coupling, which is left out, may narrow or close this gap. In our tests on 266 insulators with bismuth, pooled over methods from PBE and r²SCAN to hybrids and G₀W₀, it took 0.45 eV off the gap in the median, and up to 1.7. Here k is in the reciprocal axes of the conventional cell."]}, "run_times": {"this_calculation": ["VASP, MS2 single point, 2 runs (8 atoms): 2.2 min (32 k-points, spin-polarised, light settings) and 3.6 min (144 k-points) on 4 vCPUs.", "The learned potential PET-OMat, finite-difference Hessian to precondition DFT's relaxation, 2 runs (8 atoms): 9 to 11 s each on 4 vCPUs.", "VASP, MS2 relaxation, 2 runs (8 atoms): 4.0 min (144 k-points, 3 steps) and 7.0 min (72 k-points, 4 steps) on 16 vCPUs (AMD EPYC).", "VASP, MS2 single point with band energies (8 atoms, 144 k-points, bands at 147 k-points): 4.9 min on 16 vCPUs (AMD EPYC).", "Together these used 4.6 vCPU-hours."]}}